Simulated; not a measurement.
{"formula": "FeNiGaAl", "space_group": "Pmmm", "property": "altermagnetism and spin splitting", "method": {"name": "r²SCAN", "program": "dft", "known_error": "Its classing of a given order agreed with a second analysis for all 137 antiferromagnets in our tests, so it is as sure as the calculated order and structure."}, "notes": ["The remaining notes are on the crystal's structure and ground state.", "r²SCAN puts the magnetic metals Cr, Fe and Co too low in energy beside many of their compounds, so one that has been made can seem unstable, most of all where that element is among its competing phases.", "r²SCAN can give a metal moments that are too large, or that the real one lacks, and can choose the wrong order."], "values": {"is_altermagnet": false, "largest_spin_moment_within_a_sphere_μB": 2.04}, "structure": {"cell": {"a": 2.914, "b": 4.061, "c": 4.078}, "sites": [["Fe", "1a", 0, 0, 0], ["Ni", "1g", 0, 0.5, 0.5], ["Ga", "1f", 0.5, 0.5, 0], ["Al", "1d", 0.5, 0, 0.5]], "relaxed_in": "r²SCAN", "starting_structure": "a calculated one from the Alexandria database"}, "ground_state": {"method": "r²SCAN", "program": "dft", "energy_above_hull_meV_per_atom": 61, "magnetic_order": "antiferromagnetic"}, "notes_on_the_results": {"notes": ["In the calculated order, spins are opposed in all of the Fe–Fe pairs at 2.91 Å and in all at 4.06 Å. The real crystal's pattern can be another.", "It isn't an altermagnet, since a translation takes one spin's atoms to the other's, which makes the two spins' bands the same at every k-point. None of the orders that were searched is one."]}}